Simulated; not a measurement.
{"formula": "Sr2InSbO6", "space_group": "P2_1/c", "property": "Bader charges", "method": {"name": "r²SCAN, with Bader's analysis of the density", "program": "our DFT code", "known_error": "In our tests on over 100 crystals, our DFT code's and VASP's mean charges of an element differed by 0.01 e in the median, and by about 0.3 e at most, in perchlorates, where our DFT code's match a calculation with all the electrons."}, "notes": ["A Bader charge is not an oxidation state: in a salt it's usually smaller, and in an alloy it also counts how the atoms share the space.", "Our own script averages the atoms' charges, and gives any maximum of the density on a bond between two like atoms of a non-metal or metalloid to those atoms.", "The values leave out spin–orbit coupling.", "The remaining notes are on the crystal's structure and ground state.", "The gap in r²SCAN is typically 20 to 30% too narrow, by our tests."], "caution": "The crystal's structure or ground state is in some doubt; see the notes after the results.", "structure": {"cell": {"a": 5.736, "b": 5.754, "c": 9.925, "beta": 125.2}, "sites": [["Sr", "4e", 0.2563, 0.0298, 0.75], ["In", "2a", 0, 0, 0], ["Sb", "2d", 0.5, 0, 0.5], ["O", "4e", 0.1901, 0.016, 0.2604], ["O", "4e", 0.2628, 0.7064, 0.0362], ["O", "4e", 0.3338, 0.2258, 0.038]], "relaxed_in": "r²SCAN", "starting_structure": "a calculated one from the Materials Project"}, "values": {"mean_charges_e": {"Sr": 1.63, "In": 2.01, "Sb": 3.06, "O": -1.39}, "mean_basin_volumes_Å3": {"Sr": 16.1, "In": 11.1, "Sb": 8.7, "O": 13.6}}, "ground_state": {"method": "r²SCAN", "program": "our DFT code", "energy_above_hull_meV_per_atom": 0, "magnetic_order": "none"}, "notes_on_the_results": {"notes": ["The remaining notes are on the crystal's structure and ground state.", "Learned potentials relaxed some other structures of this formula and put them higher, and DFT didn't calculate them, so one may still be lower."]}, "run_times": {"this_property": ["Our DFT code, r²SCAN single point with Bader charges (20 atoms, 150 k-points): 11 s on 16 vCPUs (AMD EPYC)."]}}